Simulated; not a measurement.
{"formula": "Sr2GaSn3", "space_group": "Cm", "property": "optical response and colour of a metal", "method": {"name": "r²SCAN", "program": "dft", "known_error": "In our tests on 21 metals, its reflectance near 633 nm missed the measured one by 4 percentage points in the median, but by 19 to 28 in copper, TiN and AuAl₂, and in an earlier test by 38 in VN."}, "notes": ["The spectrum is that of independent particles, without local fields or spin–orbit coupling. The free electrons' damping isn't calculated, but taken as 0.1 eV. The transitions between bands are smeared by 0.1 eV, and their lifetimes, which would smooth peaks and dips, are left out.", "A reflectance is a flat surface's at normal incidence, and the colour is that of its mirror reflection in daylight. They and ε are means over polarisations. The film is free-standing and has that mean ε, and the sunlight is AM1.5G. The sphere is far smaller than the wavelength, and a value for a range is a mean over photon energy.", "The lowest plasmon is taken as the first energy at which ε₁ rises through zero with an ε₂ under 2, or under 5 if that zero is sharp. The strongest peak of energy loss can lie far higher. Over 8 eV ε₁ often grazes zero, so the plasmon can be many eV wide, and another zero could have counted. Its energy hasn't been tested against measurement."], "structure": {"cell": {"a": 12.574, "b": 4.517, "c": 8.755, "beta": 133.45}, "sites": [["Sr", "2a", 0, 0, 0], ["Sr", "2a", 0.4361, 0, 0.5337], ["Ga", "2a", 0.0616, 0, 0.4255], ["Sn", "2a", 0.2429, 0, 0.8615], ["Sn", "2a", 0.6966, 0, 0.4562], ["Sn", "2a", 0.7473, 0, 0.088]], "relaxed_in": "r²SCAN", "starting_structure": "a calculated one from the Alexandria database"}, "values": {"unscreened_plasma_energy_of_free_electrons_eV": 2.79, "least_unscreened_plasma_energy_over_polarisations_eV": 1.25, "polarisation_of_plasmon_and_onset": "in the direction in which the crystal conducts best", "lowest_plasmon_eV": 12.1, "interband_onset_eV": null, "reflectance_percent": {"450 nm": 55, "550 nm": 52, "633 nm": 54, "650 nm": 54}, "permittivity_at_633_nm": {"ε1": 6.4, "ε2": 24}, "interband_ε2": {"0.5 eV": 26, "0.75 eV": 23, "1 eV": 27, "1.25 eV": 22, "1.5 eV": 20, "2 eV": 23, "3 eV": 16, "5 eV": 5.6}, "colour_CIELAB": {"L*": 78, "a*": 1, "b*": -2, "C*": 2}, "sunlight_absorbed_by_an_opaque_piece_percent": 47, "daylight_through_a_10_nm_film_percent": 20, "width_of_hyperbolic_range_eV": 0.05, "absorption_of_a_small_sphere_in_water_um2_per_um3": {"400 to 700 nm": 13, "700 to 1350 nm": 4.2}, "mean_interband_ε2_from_800_to_2500_nm": 24}, "ground_state": {"method": "r²SCAN", "program": "dft", "energy_above_hull_meV_per_atom": 76, "magnetic_order": "none"}, "notes_on_the_results": {"notes": ["The free electrons' plasma energy is 2.79 eV (3.6 along c, 2.9 along b and 1.2 perpendicular to the bc plane). The plasmon is given for light polarised in the direction in which the crystal conducts best. That polarisation's ε₁ first rises through zero at 0.47 eV, but with an ε₂ of 59 that is too damped to count as a plasmon. The lowest zero that is sharp, or has little loss, is the plasmon at 12.10 eV.", "Up to 8 eV, the mean ε₂ of the transitions between bands has local peaks of 28 at 1.0 eV and 24 at 2.0 eV. For light polarised in the direction in which the crystal conducts best, the ε₂ of the transitions between bands is already over 1 at 0.3 eV, the lowest energy that is looked at, so no onset is given. A clear window, in which it stays under 1 just above the plasmon, is looked for only where the plasmon lies under 5 eV.", "At 633 nm, by axis, ε is −4.3 + 20i at 25° from c, 8.7 + 21i at 18° from a and 15 + 31i along b. Depending on the polarisation, the reflectance runs from 50 to 57%, a contrast of 8 points by the unrounded values.", "The absorption of a small sphere of it in water has no strong, clear peak between 0.5 and 5 eV, but rises to 98 μm² per μm³ by 5 eV. The sphere's plasmon needs ε₁ near −3.5 and a small ε₂.", "From 0.3 eV, the lowest energy that is looked at, to 0.35 eV the crystal is hyperbolic: ε₁ is negative for one polarisation and positive for another, and in both larger in size than ε₂. The loss matters least at 0.30 eV, where ε is −48 + 34i along b and 20 + 8.5i perpendicular to the bc plane. Its upper end is set by the negative ε₁, and just beyond it ε is −24 + 26i along b."]}, "run_times": {"this_property": ["r²SCAN single point with independent-particle optics (6 atoms, 375 k-points, 98 bands, k·p interpolation between the k-points): 2.4 min on 4 vCPUs (AMD EPYC)."]}}